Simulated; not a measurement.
{"formula": "ZrTe2", "space_group": "C2/m", "property": "relaxed structure and formation energy", "method": {"name": "r²SCAN+rVV10", "program": "dft"}, "notes": ["A learned potential took the relaxation's first steps, and DFT finished it. No distortion of lower symmetry was looked for, except any that an order of spins or orbitals brings, so the crystal may be unstable against one.", "The values with spin–orbit coupling rest on a further run, with no atom moved. All the others leave it out.", "The hull is built from a list of measured and predicted phases of these elements, in the same method. Most of those were relaxed by a learned potential and then loosely by DFT, which in a few left the potential's cell as it was.", "In our tests the cohesive energies of 22 transition metals missed by 0.4 eV per atom on average, and a compound carries its elements' errors in proportion.", "The states at the Fermi level are averaged over about 0.1 eV.", "A label such as Te1 counts that element's sites, in the structure's order.", "The formation energy is relative to ω-Zr (lower in r²SCAN+rVV10 than its usual form) and trigonal Te."], "values": {"formation_energy_eV_per_atom": -0.982, "energy_above_hull_meV_per_atom": 75, "cohesive_energy_eV_per_atom": 4.65, "band_gap_eV": 0.0, "states_at_fermi_level_per_eV_per_atom": 0.28, "unenhanced_sommerfeld_coefficient_mJ_per_K2_per_mol_of_atoms": 0.66, "density_g_per_cm3": 7.19, "volume_Å3_per_atom": 26.68, "magnetic_order": "none", "formation_energy_with_spin_orbit_eV_per_atom": -0.977, "band_gap_with_spin_orbit_eV": 0.0, "states_at_fermi_level_with_spin_orbit_per_eV_per_atom": 0.28, "dimensions_of_bonding": 3, "is_polar": false, "nearest_neighbours_Å": {"Zr–Te": 2.89}, "neighbours": {"Zr": "8 Te at 2.89 to 3.36 Å and 1 Zr at 3.33 Å", "Te1": "3 Zr (2 at 2.89 and 1 at 2.99 Å) and 3 Te (1 at 3.14 and 2 at 3.34 Å)", "Te2": "5 Zr (2 at 3.03, 2 at 3.12 and 1 at 3.36 Å) and 1 Te at 3.39 Å"}, "lowest_mixture_of_other_formulas": [{"formula": "Zr5Te8", "space_group": "C2/m", "share_of_atoms": 0.619, "formation_energy_eV_per_atom": -1.08, "structure_is_by_analogy": true}, {"formula": "ZrTe3", "space_group": "P2_1/m", "share_of_atoms": 0.381, "formation_energy_eV_per_atom": -0.831, "structure_is_from": "the Materials Project"}], "energy_above_that_mixture_meV_per_atom": 3}, "measured": ["Measured on ZrTe2 (P-3m1): cohesive energy 4.58 eV per atom (heats of formation).", "Measured on ZrTe2 (P-3m1): density 6.38 g/cm³.", "Measured on ZrTe2 (P-3m1): formation enthalpy -294.1 kJ/mol (powder, 298.15 K, fluorine combustion calorimetry)."], "structure": {"cell": {"a": 11.3, "b": 3.903, "c": 8.472, "beta": 121.06}, "sites": [["Zr", "4i", 0.1516, 0, 0.1965], ["Te", "4i", 0.1547, 0, 0.5517], ["Te", "4i", 0.4099, 0, 0.1095]], "relaxed_in": "r²SCAN+rVV10", "before_relaxation": {"source": "a calculated one from the Alexandria database", "space_group": "C2/m", "cell": {"a": 11.284, "b": 3.925, "c": 8.537, "beta": 120.91}, "sites": [["Zr", "4i", 0.1514, 0, 0.1959], ["Te", "4i", 0.1541, 0, 0.55], ["Te", "4i", 0.4089, 0, 0.1085]]}}, "notes_on_the_results": {"notes": ["Through its 8 Te, Zr shares faces with 3 Zr, edges with 6 Zr, and corners with 4 Zr.", "The crystal lies 75 meV per atom above another structure of this formula, one from the Materials Project in space group P-3m1. That structure has a formation energy of −1.057 eV per atom and 30.9 Å³ per atom, and is listed with 3 atoms in its primitive cell. On its own mesh of k-points, that structure's gap is zero in r²SCAN+rVV10. The Materials Project or the COD lists a sample in that space group.", "No lower state came from starting with parallel spins.", "Its electrons could fill whole bands, but these overlap the next by at least 1.22 eV."], "on_the_method": {"known_error": "On compounds with a large volume per atom in our tests, it missed measured formation enthalpies by 0.06 eV per atom and volumes by 1.7% on average. Its competing phases and elements may have used any of our builds. Put on one zero, their energies agreed within 0.13 meV per atom in nine of ten, but about one magnetic run in fifty ended in another state."}}, "run_times": {"relaxation_and_ground_state": ["The learned potential PET-MAD, first guess at the structure, which DFT may not use (6 atoms): 14 s on 4 vCPUs (AMD EPYC).", "r²SCAN+rVV10 single point, 4 runs (6 atoms): from 8 s (200 k-points, light settings) to 16 s (200 k-points, spin-polarised, light settings) on 4 vCPUs (AMD EPYC), summing to 50 s.", "r²SCAN+rVV10 single point (6 atoms, 540 k-points): 8 s on 16 vCPUs (AMD EPYC).", "r²SCAN+rVV10 relaxation, 2 runs (6 atoms): 10 s (240 k-points, 7 steps) and 13 s (540 k-points, 5 steps) on 16 vCPUs (AMD EPYC).", "r²SCAN+rVV10 single point with band energies (6 atoms, 288 k-points, bands at 377 k-points): 11 s on 16 vCPUs (AMD EPYC).", "r²SCAN+rVV10 single point with density of states (6 atoms, 108 k-points, 864-point k-mesh for the density of states): 8 s on 16 vCPUs (AMD EPYC).", "r²SCAN+rVV10+SOC single point with density of states (6 atoms, 108 k-points, 864-point k-mesh for the density of states): 23 s on 16 vCPUs (AMD EPYC).", "Together these used 24 vCPU-minutes."]}}